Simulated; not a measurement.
{"formula": "ScCrRh4Ga2", "space_group": "P4/mmm", "property": "magnetic ground state among collinear orders", "method": {"name": "r²SCAN", "program": "dft", "known_error": "On metals of V to Ni other than oxides and halides in our tests, it told rightly whether a magnet has a net moment or is an antiferromagnet in 82 of 96, made strong magnets' net moments 14% too large on average, and gave moments to 13 of 22 that have no magnetic order. Its competing phases and elements may have used any of our builds. Put on one zero, their energies agreed within 0.13 meV per atom in nine of ten, but about one magnetic run in fifty ended in another state."}, "notes": ["The moments are spins alone, and a site's is that within a sphere whose radius is about 0.4 of its atom's shortest bond.", "Plain r²SCAN's moments in the antiferromagnetic metals that we tested were about right where the measured ones are large, but 1 to 2 μB too high where those are about 2 μB or less. Plain r²SCAN also gives moments, small or large, to many metals that have no magnetic order."], "caution": "Some of these results are doubtful; see the notes after them.", "structure": {"cell": {"a": 4.318, "c": 6.088}, "sites": [["Sc", "1a", 0, 0, 0], ["Cr", "1d", 0.5, 0.5, 0.5], ["Rh", "4i", 0, 0.5, 0.2595], ["Ga", "1b", 0, 0, 0.5], ["Ga", "1c", 0.5, 0.5, 0]], "relaxed_in": "r²SCAN", "starting_structure": "a calculated one from the Open Quantum Materials Database"}, "values": {"magnetic_order": "antiferromagnetic", "kind_of_order_is_decided_in_this_method": true, "net_moment_μB_per_formula_unit": 0.0, "site_moments_μB": {"Cr": [2.95, -2.95]}, "list_of_orders": [{"order": "the ground state's order (spins opposed in half of the Cr–Cr pairs at 4.33 Å and all at 6.06 Å)", "energy_meV_per_magnetic_atom": -63}, {"order": "spins opposed in half of the Cr–Cr pairs at 4.33 Å and none at 6.06 Å", "energy_meV_per_magnetic_atom": -18.2}, {"order": "spins opposed in all of the Cr–Cr pairs at 4.33 Å and all at 6.06 Å", "energy_meV_per_magnetic_atom": -12.7}, {"order": "spins opposed in all of the Cr–Cr pairs at 4.33 Å and none at 6.06 Å", "energy_meV_per_magnetic_atom": -7.3}, {"order": "parallel spins", "energy_meV_per_magnetic_atom": 0}]}, "ground_state": {"method": "r²SCAN", "program": "dft", "energy_above_hull_meV_per_atom": 0}, "notes_on_the_results": {"notes": ["By their coarse meshes of k-points, the list's energies can be several meV off.", "Spins are opposed in half of the Cr–Cr pairs at 4.32 Å and in all at 6.09 Å. The spins form alternating (101) layers, 3.5 Å apart.", "This is the lowest state found from seven collinear starts. The list's distances and energies, per Cr, are from rougher runs with fewer k-points, on the structure relaxed from parallel spins. With the two compared states relaxed and with the full k-points, this state lies 63 meV per Cr below parallel spins. The list leaves out further states, from +4.2 up."]}}